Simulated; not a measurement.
{"formula": "Bi4CdSe7", "space_group": "P-3m1", "property": "Bader charges", "method": {"name": "r²SCAN+rVV10, with Bader's analysis of the density", "program": "our DFT code", "known_error": "In our tests on over 100 crystals, our DFT code's and VASP's mean charges of an element differed by 0.01 e in the median, and by about 0.3 e at most, in perchlorates, where our DFT code's match a calculation with all the electrons."}, "notes": ["Sites are numbered by element in the order of the structure's list, and are given only where an element's atoms differ by 0.05 e or more.", "A Bader charge is not an oxidation state: in a salt it's usually smaller, and in an alloy it also counts how the atoms share the space.", "Our own script averages the atoms' charges, and gives any maximum of the density on a bond between two like atoms of a non-metal or metalloid to those atoms.", "The values leave out spin–orbit coupling.", "The remaining notes are on the crystal's structure and ground state.", "The ground state's two gaps alone don't show whether spin–orbit coupling has inverted the bands.", "Without spin–orbit coupling, the gap in r²SCAN+rVV10 of a compound of Pb, Bi or Po can be far wider than the real one, as it is in PbTe and Bi₂Te₃.", "With spin–orbit coupling a gap in r²SCAN+rVV10 is usually too narrow, unless the bands are inverted, so it needn't be nearer the real one than the gap without."], "structure": {"cell": {"a": 4.131, "c": 22.703}, "sites": [["Bi", "2d", "1/3", "2/3", 0.1541], ["Bi", "2d", "1/3", "2/3", 0.4146], ["Cd", "1a", 0, 0, 0], ["Se", "1b", 0, 0, 0.5], ["Se", "2c", 0, 0, 0.2221], ["Se", "2d", "1/3", "2/3", 0.6541], ["Se", "2d", "1/3", "2/3", 0.9324]], "relaxed_in": "r²SCAN+rVV10", "starting_structure": "a calculated one, made by putting other elements into a structure from the Materials Project or the Crystallography Open Database and relaxing it with the learned potential PET-OMat"}, "values": {"mean_charges_e": {"Bi": 1.11, "Cd": 0.87, "Se": -0.76}, "charges_of_unlike_sites_e": {"Se1": -0.9, "Se2": -0.66, "Se3": -0.66, "Se4": -0.89}, "mean_basin_volumes_Å3": {"Bi": 24.1, "Cd": 18.1, "Se": 31.6}}, "ground_state": {"method": "r²SCAN+rVV10", "program": "our DFT code", "energy_above_hull_meV_per_atom": 3, "magnetic_order": "none"}, "run_times": {"this_property": ["Our DFT code, r²SCAN+rVV10 single point with Bader charges (12 atoms, 144 k-points): 48 s on 4 vCPUs (Intel Xeon)."]}}